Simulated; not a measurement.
{"formula": "K2WO4", "space_group": "C2/m", "property": "an error bar on a formation energy", "method": {"name": "BEEF-vdW's ensemble, starting from the crystal as relaxed in r²SCAN", "program": "VASP 6.6.1", "settings": {"compare": "elements"}, "run_in": "BEEF-vdW", "as_run": ["Energies in BEEF-vdW, by VASP. Each spread is one standard deviation over its ensemble of functionals, with the structures and densities held.", "The crystal was relaxed again in BEEF-vdW, without spin, as its ground state had no moments, and its volume grew by 8.6%."], "by_quantity": ["formation energy: BEEF-vdW, with its ensemble's spread"], "in_general": "The crystal, its elements and competing phases are relaxed in BEEF-vdW, which has an ensemble of variants (Wellendorff et al., 2012). All variants are GGAs with the same dispersion, so their spread misses shared errors. Of our 124 nonmagnetic compounds, 65% had a measured enthalpy within one spread. BEEF-vdW's formation enthalpies averaged 0.18 eV per atom too shallow for insulators, 0.12 for carbides, nitrides and borides, and about right for intermetallics. VASP gives the energies, their parts, forces and stresses, and ASE makes the ensemble's members from the parts. Our own scripts step the structures to their minima, take differences between phases, and work out the members' spread and shares."}, "notes": ["Energies in BEEF-vdW, by VASP. Each spread is one standard deviation over its ensemble of functionals, with the structures and densities held.", "It wasn't set against any competing phase."], "caution": "Some of these results are doubtful; see the notes after them.", "structure": {"cell": {"a": 12.377, "b": 6.088, "c": 7.536, "beta": 115.78}, "sites": [["K", "4i", 0.0084, 0, 0.2337], ["K", "4i", 0.3448, 0, 0.2528], ["W", "4i", 0.3244, 0, 0.774], ["O", "4i", 0.1674, 0, 0.6158], ["O", "4i", 0.4125, 0, 0.6394], ["O", "8j", 0.1424, 0.2615, 0.0749]], "relaxed_in": "r²SCAN", "starting_structure": "a measured one from the Crystallography Open Database"}, "values": {"formation_energy_in_BEEF-vdW_in_eV_per_atom": "-2.285 (relaxed again to a volume 9% larger than its ground state's)", "spread_of_the_formation_energy_over_BEEF-vdW's_ensemble_in_eV_per_atom": "0.212 (relaxed again to a volume 9% larger than its ground state's)"}, "notes_on_the_results": {"notes": ["The crystal was relaxed again in BEEF-vdW, without spin, as its ground state had no moments, and its volume grew by 8.6%.", "Formation energy: −2.285 eV per atom, with a spread of 0.212, from bcc K (space group Im-3m), bcc W (space group Im-3m) and O₂ molecules.", "In BEEF-vdW the crystal relaxed again to a volume 9% larger than its ground state's. So a difference from a value for the ground state's structure may be partly the structure's."], "on_the_method": {"uncertainty_of_the_calculation": {"formation energy": "0.21 eV per atom"}}}, "run_times": {"this_calculation": ["VASP, BEEF-vdW single point, 2 runs (14 atoms): 90 s (3×3×3 k-mesh, light settings) and 2.8 min (72 k-points) on 16 vCPUs (AMD EPYC).", "The learned potential PET-OMat, finite-difference Hessian to precondition DFT's relaxation (14 atoms): 12 s on 4 vCPUs (AMD EPYC).", "VASP, BEEF-vdW relaxation (14 atoms, 3×3×3 k-mesh, 6 steps): 4.7 min on 16 vCPUs (AMD EPYC).", "VASP, BEEF-vdW single point with its error ensemble, 4 runs: from 21 s (1 atom, 12×12×12 k-mesh) to 4.4 min (2 atoms, 1 k-point, spin-polarised) on 16 vCPUs, summing to 7.7 min.", "Together these used 4.5 vCPU-hours."]}}